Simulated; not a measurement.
{"formula": "Ni4GeSi3", "space_group": "P2_1/m", "property": "shifts of the vibrations at Γ with pressure", "method": {"name": "harmonic modes at Γ, from force constants by perturbation theory in r²SCAN, in cells with 2% less and more volume, with the shape and atoms relaxed", "program": "The DFT code, with our own scripts for the modes and their slopes", "known_error": "In our only test on a metal, Sb, the slope was nearly twice the measured one, while in 14 insulators without moments, half of 62 measured slopes, all under 10 cm⁻¹ per GPa, were met within 0.4."}, "notes": ["A Grüneisen parameter is −d ln ν/d ln V, and a slope is that times the frequency over the bulk modulus, both at zero pressure and 0 K.", "In our tests, two codes' Grüneisen parameters differed by up to 0.15 for lines above 170 cm⁻¹, and mostly by up to 0.4 for those from 90 to 150, and none under 90 was compared. For a line near 90 cm⁻¹ that pressure softens fast, they were −5.9 and −4.4.", "The cell's angles change too, so the axes' changes needn't add up to the volume's.", "The k-points can move a metal's low modes far: in our tests a denser mesh raised one by half in one metal, and made a large imaginary one real in another."], "caution": "Some of these results are doubtful; see the notes after them.", "values": {"highest_mode_slope_cm-1_per_GPa": 3.3, "highest_mode_gruneisen_parameter": 1.41, "least_gruneisen_parameter_of_modes_from_50_cm-1": 1.3, "modes": [{"frequency_cm-1": 98, "symmetry": "Au", "allowed_in": "infrared", "gruneisen_parameter": 1.6, "slope_cm-1_per_GPa": 0.9, "kinetic_energy_and_motion": "Ni 65%, Si 22%"}, {"frequency_cm-1": 102, "symmetry": "Bg", "allowed_in": "Raman", "gruneisen_parameter": 1.6, "slope_cm-1_per_GPa": 1.0, "kinetic_energy_and_motion": "Ni 53%, Ge 34%"}, {"frequency_cm-1": 115, "symmetry": "Ag", "allowed_in": "Raman", "gruneisen_parameter": 1.3, "slope_cm-1_per_GPa": 0.8, "kinetic_energy_and_motion": "Ni 49%, Ge 40%"}, {"frequency_cm-1": 123, "symmetry": "Bu", "allowed_in": "infrared", "gruneisen_parameter": 1.4, "slope_cm-1_per_GPa": 1.0, "kinetic_energy_and_motion": "Ni 74%, Si 24%"}, {"frequency_cm-1": 143, "symmetry": "Bg", "allowed_in": "Raman", "gruneisen_parameter": 1.5, "slope_cm-1_per_GPa": 1.3, "kinetic_energy_and_motion": "Ni 67%, Si 19%"}, {"frequency_cm-1": 149, "symmetry": "Ag", "allowed_in": "Raman", "gruneisen_parameter": 1.6, "slope_cm-1_per_GPa": 1.4, "kinetic_energy_and_motion": "Ge 63%, Ni 31%"}, {"frequency_cm-1": 162, "symmetry": "Bu", "allowed_in": "infrared", "gruneisen_parameter": 2.0, "slope_cm-1_per_GPa": 1.9, "kinetic_energy_and_motion": "Ni 65%, Si 27%"}, {"frequency_cm-1": 165, "symmetry": "Au", "allowed_in": "infrared", "gruneisen_parameter": 2.2, "slope_cm-1_per_GPa": 2.2, "kinetic_energy_and_motion": "Ni 94%"}, {"frequency_cm-1": 173, "symmetry": "Bu", "allowed_in": "infrared", "gruneisen_parameter": 1.45, "slope_cm-1_per_GPa": 1.5, "kinetic_energy_and_motion": "Ni 50%, Ge 42%"}, {"frequency_cm-1": 175, "symmetry": "Au", "allowed_in": "infrared", "gruneisen_parameter": 2.5, "slope_cm-1_per_GPa": 2.6, "kinetic_energy_and_motion": "Ni 82%; stretches Ni–Ge and Ni–Si"}, {"frequency_cm-1": 179, "symmetry": "Bg", "allowed_in": "Raman", "gruneisen_parameter": 2.45, "slope_cm-1_per_GPa": 2.6, "kinetic_energy_and_motion": "Ni 88%"}, {"frequency_cm-1": 186, "symmetry": "Bu", "allowed_in": "infrared", "gruneisen_parameter": 1.58, "slope_cm-1_per_GPa": 1.7, "kinetic_energy_and_motion": "Ni 64%, Ge 23%"}, {"frequency_cm-1": 188, "symmetry": "Bg", "allowed_in": "Raman", "gruneisen_parameter": 2.78, "slope_cm-1_per_GPa": 3.0, "kinetic_energy_and_motion": "Ni 84%"}, {"frequency_cm-1": 193, "symmetry": "Ag", "allowed_in": "Raman", "gruneisen_parameter": 1.62, "slope_cm-1_per_GPa": 1.8, "kinetic_energy_and_motion": "Ni 72%, Ge 17%"}, {"frequency_cm-1": 200, "symmetry": "Ag", "allowed_in": "Raman", "gruneisen_parameter": 1.74, "slope_cm-1_per_GPa": 2.0, "kinetic_energy_and_motion": "Ni 82%"}, {"frequency_cm-1": 200, "symmetry": "Bu", "allowed_in": "infrared", "gruneisen_parameter": 1.62, "slope_cm-1_per_GPa": 1.9, "kinetic_energy_and_motion": "Ni 74%; stretches Ni–Ge"}, {"frequency_cm-1": 210, "symmetry": "Ag", "allowed_in": "Raman", "gruneisen_parameter": 1.4, "slope_cm-1_per_GPa": 1.7, "kinetic_energy_and_motion": "Ni 86%"}, {"frequency_cm-1": 220, "symmetry": "Ag", "allowed_in": "Raman", "gruneisen_parameter": 1.61, "slope_cm-1_per_GPa": 2.1, "kinetic_energy_and_motion": "Ni 80%, Si 15%"}, {"frequency_cm-1": 220, "symmetry": "Bu", "allowed_in": "infrared", "gruneisen_parameter": 1.31, "slope_cm-1_per_GPa": 1.7, "kinetic_energy_and_motion": "Ni 66%, Si 21%"}, {"frequency_cm-1": 222, "symmetry": "Au", "allowed_in": "infrared", "gruneisen_parameter": 1.95, "slope_cm-1_per_GPa": 2.5, "kinetic_energy_and_motion": "Ge 55%, Ni 37%; stretches Ni–Ge"}, {"frequency_cm-1": 226, "symmetry": "Ag", "allowed_in": "Raman", "gruneisen_parameter": 1.38, "slope_cm-1_per_GPa": 1.8, "kinetic_energy_and_motion": "Ni 80%, Si 18%"}, {"frequency_cm-1": 241, "symmetry": "Bg", "allowed_in": "Raman", "gruneisen_parameter": 2.06, "slope_cm-1_per_GPa": 2.9, "kinetic_energy_and_motion": "Ni 58%, Ge 36%; stretches Ni–Ge"}, {"frequency_cm-1": 250, "symmetry": "Ag", "allowed_in": "Raman", "gruneisen_parameter": 1.85, "slope_cm-1_per_GPa": 2.7, "kinetic_energy_and_motion": "Ni 84%; stretches Ni–Ge"}, {"frequency_cm-1": 256, "symmetry": "Ag", "allowed_in": "Raman", "gruneisen_parameter": 1.87, "slope_cm-1_per_GPa": 2.8, "kinetic_energy_and_motion": "Ni 76%; stretches Ni–Ge"}, {"frequency_cm-1": 257, "symmetry": "Bu", "allowed_in": "infrared", "gruneisen_parameter": 1.59, "slope_cm-1_per_GPa": 2.4, "kinetic_energy_and_motion": "Ni 76%; stretches Ni–Ge"}, {"frequency_cm-1": 274, "symmetry": "Ag", "allowed_in": "Raman", "gruneisen_parameter": 1.65, "slope_cm-1_per_GPa": 2.6, "kinetic_energy_and_motion": "Ni 42%, Si 41%, Ge 17%; stretches Ni–Ge and Ni–Si"}, {"frequency_cm-1": 284, "symmetry": "Bu", "allowed_in": "infrared", "gruneisen_parameter": 1.88, "slope_cm-1_per_GPa": 3.1, "kinetic_energy_and_motion": "Si 58%, Ni 30%; stretches Ni–Si"}, {"frequency_cm-1": 286, "symmetry": "Bu", "allowed_in": "infrared", "gruneisen_parameter": 1.66, "slope_cm-1_per_GPa": 2.8, "kinetic_energy_and_motion": "Ni 59%, Ge 35%; stretches Ni–Ge"}, {"frequency_cm-1": 295, "symmetry": "Bu", "allowed_in": "infrared", "gruneisen_parameter": 1.67, "slope_cm-1_per_GPa": 2.9, "kinetic_energy_and_motion": "Si 72%, Ni 27%; stretches Ni–Si"}, {"frequency_cm-1": 298, "symmetry": "Au", "allowed_in": "infrared", "gruneisen_parameter": 1.74, "slope_cm-1_per_GPa": 3.0, "kinetic_energy_and_motion": "Si 93%; stretches Ni–Si"}, {"frequency_cm-1": 299, "symmetry": "Bu", "allowed_in": "infrared", "gruneisen_parameter": 1.86, "slope_cm-1_per_GPa": 3.3, "kinetic_energy_and_motion": "Si 61%, Ni 38%; stretches Ni–Si"}, {"frequency_cm-1": 299, "symmetry": "Ag", "allowed_in": "Raman", "gruneisen_parameter": 1.97, "slope_cm-1_per_GPa": 3.5, "kinetic_energy_and_motion": "Si 49%, Ni 33%, Ge 18%; stretches Ni–Si"}, {"frequency_cm-1": 311, "symmetry": "Bg", "allowed_in": "Raman", "gruneisen_parameter": 1.9, "slope_cm-1_per_GPa": 3.5, "kinetic_energy_and_motion": "Si 94%; stretches Ni–Si"}, {"frequency_cm-1": 318, "symmetry": "Ag", "allowed_in": "Raman", "gruneisen_parameter": 1.86, "slope_cm-1_per_GPa": 3.5, "kinetic_energy_and_motion": "Si 81%; stretches Ni–Si"}, {"frequency_cm-1": 324, "symmetry": "Au", "allowed_in": "infrared", "gruneisen_parameter": 1.77, "slope_cm-1_per_GPa": 3.4, "kinetic_energy_and_motion": "Si 73%, Ni 27%; stretches Ni–Si"}, {"frequency_cm-1": 325, "symmetry": "Au", "allowed_in": "infrared", "gruneisen_parameter": 1.99, "slope_cm-1_per_GPa": 3.8, "kinetic_energy_and_motion": "Si 72%, Ni 27%; stretches Ni–Si"}, {"frequency_cm-1": 326, "symmetry": "Ag", "allowed_in": "Raman", "gruneisen_parameter": 1.93, "slope_cm-1_per_GPa": 3.7, "kinetic_energy_and_motion": "Si 74%, Ni 23%; stretches Ni–Si"}, {"frequency_cm-1": 328, "symmetry": "Bg", "allowed_in": "Raman", "gruneisen_parameter": 2.23, "slope_cm-1_per_GPa": 4.3, "kinetic_energy_and_motion": "Si 74%, Ni 26%; stretches Ni–Si"}, {"frequency_cm-1": 335, "symmetry": "Bg", "allowed_in": "Raman", "gruneisen_parameter": 2.05, "slope_cm-1_per_GPa": 4.0, "kinetic_energy_and_motion": "Si 81%, Ni 19%; stretches Ni–Si"}, {"frequency_cm-1": 370, "symmetry": "Ag", "allowed_in": "Raman", "gruneisen_parameter": 1.61, "slope_cm-1_per_GPa": 3.5, "kinetic_energy_and_motion": "Si 73%, Ni 25%; stretches Ni–Si"}, {"frequency_cm-1": 375, "symmetry": "Bu", "allowed_in": "infrared", "gruneisen_parameter": 1.55, "slope_cm-1_per_GPa": 3.4, "kinetic_energy_and_motion": "Si 82%, Ni 18%; stretches Ni–Si"}, {"frequency_cm-1": 389, "symmetry": "Ag", "allowed_in": "Raman", "gruneisen_parameter": 1.35, "slope_cm-1_per_GPa": 3.1, "kinetic_energy_and_motion": "Si 91%; stretches Ni–Si"}, {"frequency_cm-1": 392, "symmetry": "Bu", "allowed_in": "infrared", "gruneisen_parameter": 1.36, "slope_cm-1_per_GPa": 3.1, "kinetic_energy_and_motion": "Si 81%, Ni 19%; stretches Ni–Si"}, {"frequency_cm-1": 399, "symmetry": "Ag", "allowed_in": "Raman", "gruneisen_parameter": 1.41, "slope_cm-1_per_GPa": 3.3, "kinetic_energy_and_motion": "Si 88%; stretches Ni–Si"}, {"frequency_cm-1": 402, "symmetry": "Bu", "allowed_in": "infrared", "gruneisen_parameter": 1.41, "slope_cm-1_per_GPa": 3.3, "kinetic_energy_and_motion": "Si 78%, Ni 21%; stretches Ni–Si"}], "bulk_modulus_GPa": 171, "percent_change_of_axes_for_1_percent_of_volume": {"a": 0.28, "b": 0.27, "c": 0.44}}, "structure": {"cell": {"a": 5.175, "b": 3.358, "c": 11.275, "beta": 90.07}, "sites": [["Ni", "2e", 0.0057, 0.25, 0.0925], ["Ni", "2e", 0.0125, 0.25, 0.592], ["Ni", "2e", 0.4964, 0.25, 0.6533], ["Ni", "2e", 0.5126, 0.25, 0.1521], ["Ge", "2e", 0.1838, 0.25, 0.2921], ["Si", "2e", 0.183, 0.25, 0.7939], ["Si", "2e", 0.6801, 0.25, 0.9586], ["Si", "2e", 0.6818, 0.25, 0.4604]], "relaxed_in": "r²SCAN", "starting_structure": "an ordered model of a disordered alloy, made by putting other elements into a structure from the Materials Project or the Crystallography Open Database and relaxing it with the learned potential PET-OMat"}, "ground_state": {"method": "r²SCAN", "program": "dft", "energy_above_hull_meV_per_atom": 23, "magnetic_order": "none"}, "notes_on_the_results": {"notes": ["If it's really a metal, free electrons largely hide the infrared lines.", "A separate calculation of its harmonic spectrum, by frozen waves, found no imaginary mode at its own wavevectors."]}, "run_times": {"this_property": ["r²SCAN relaxation in a fixed cell, 7 runs (16 atoms, 462 k-points): from 20 s (1 step) to 44 s (4 steps) on 16 vCPUs (AMD EPYC), summing to 3.9 min.", "r²SCAN DFPT Γ-point phonons with their ground state, 3 runs (16 atoms, 462 k-points): 1.7 to 2.0 h each on 16 vCPUs (AMD EPYC), summing to 5.5 h.", "Together these used 89 vCPU-hours."]}}